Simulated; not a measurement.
{"film": "amorphous InGaZnO₄ (cooled at 270 K/ps)", "defect": "one added H", "series": "Added H atoms in amorphous InGaZnO₄ (cooled at 270 K/ps), from site to site", "method": "Plane-wave PAW DFT in our DFT code, at the one k-point (¼, ¼, ¼) and at the film's own fixed lattice. r²SCAN found the structures, with the middle of a smooth cutoff at 330 eV in the searches and then at 540 eV. HSE06, DD-PBE0 and HISS are single points at those structures, at 510 eV. DD-PBE0 has 1/ε∞ = 0.279 of exact exchange, by the film's calculated ε∞, and HISS is a double range-separated hybrid. An even number of electrons was relaxed without spin, and then tested for a lower magnetic state in r²SCAN, but in the hybrids only at saddles with a narrow gap. \"HSE06, relaxed\" is no single point, but has each structure converged again in HSE06. At each charge DFT relaxed starting structures about the site, and for a full shell that stayed there a learned potential proposed more. The lowest form at the site was taken, which needn't be the lowest in the cell. Where hops were searched, it then settled, step by step, into any lower minimum that it reaches with its electrons kept, either over less than 0.2 eV or, if that minimum is no hop away, by a way no higher than its lowest hop. Values are for the settled form unless they say otherwise. H was searched throughout one sphere, of radius 3.5 Å about an O, so its forms lie at different places. At +1 it's a hydroxyl. At −1 it was searched as H⁻ on metal, and separately as a hydroxyl beside two electrons that metals trap within 4.2 Å of the H, and a level takes the lower of those in each method unless it says otherwise. That second search mostly began by drawing two metals together as the O between them made way. It had no learned potential, hops or settling, so how fast its form arises is unknown, and charge 0 wasn't started from it. A formation energy has the Fermi level at the conduction edge, counts O from ½O₂ and H from ½H₂ at rest, and has Kumagai and Oba's correction for a charge's images. A level (q/q′) is the Fermi level at which those charges tie. Levels are counted from the same method's conduction edge in the perfect cell, with its atoms at rest, so a negative one is in the gap and a positive one in the band. That edge is at Γ, from a 2×2×2 mesh. Electrons that spread over more than a quarter of the atoms are the band's, and give no value. Atoms' shares and charges, lengths and harmonic wavenumbers are r²SCAN's. A free energy adds the ideal gas and three modes for each atom that comes or goes, and no other change in the film's vibrations or edges. To see whether the glass itself had relaxed, each full shell's form was undone, with any missing O put back in the best of up to 25 holes. A form one hop away wasn't, and may include such a gain. It's the end of one of the lowest few hops, and others may end lower. In, Ga and Zn count as bonded to O within 2.65, 2.35 and 2.5 Å, and to H within 2.45, 2.2 and 2.25. A bond to O is broken or made if it passes that by 0.15 Å on both sides. Coordinates are in Å from the O, the vacant site, the H or the middle of two H.", "film's_making": "The film is modelled by 8 cubic, periodic and stoichiometric cells of 168 atoms, with no surface and no hydrogen of their own. A learned potential cooled each from a melt, at 270 K/ps from 1,900 to 700 K, at no pressure. r²SCAN relaxed the cells to zero pressure, though a cube keeps a shear stress of about 1 GPa, and aged them: it put a vacancy (neutral, and +2) or a proton at each O, or a hydride beside each metal atom, relaxed, undid that and relaxed again, and kept any form that was over 0.04 eV lower with no O–O or metal–metal bond. A wider search can still find lower ones. A sputtered or ALD film isn't made so, and its structure may differ.", "known_errors": "At 34 sites r²SCAN's search was repeated with twice the effort and another seed. Of their 60 forms, 49 kept their energy within 0.05 eV. Seven came out lower, by up to 0.4 eV (about 30% of r²SCAN's gap), and four higher, by up to 0.75. Forms in five compositions were relaxed again in cells eight times as large, in r²SCAN at the lower cutoff and with no new search. Some bare vacancies then gave their electrons to the band, and fell by 0.4 to 1.5 eV (30% of r²SCAN's gap or more), so the small cell can hold forms that a film wouldn't. They were all three neutral ones whose filled level lay within 0.3 eV of the conduction edge, three of 13 from there to 0.7, and seven of nine at +1 within 0.6, but none of 13 deeper forms. With electrons kept at the defect, 39 levels moved by 0.05 eV (root mean square; 4% of that gap), and 81 formation energies by 0.06, but 20 others, in which more than five atoms move over 0.5 Å, by 0.18 (15%). At the same structures, 16 r²SCAN levels differed in VASP by 0.04 eV, and 40 formation energies by 0.07 (root mean squares; 3 and 5% of the gap). From each method's conduction edge, 29 levels lay on average 0.57 eV higher in r²SCAN than in the RPA with G₀W₀'s edge, and 0.40 higher in HSE06 (19 and 14% of G₀W₀'s gap). DD-PBE0's and HISS's differed from the RPA's by 2 and 5% of it (root mean squares), though their gaps are 17% wider. Those tests were made before the hydroxyl was searched at −1. With about twice the starts its energy stayed within 0.05 eV at 17 of 24 sites, fell at six, by up to 0.3 eV (about 25% of r²SCAN's gap), and rose at one, by 0.4. A site then also starts from the whole cell's other minima, which lowered about one in eight, by a median of 0.3 eV and up to 1.2. Others may be missed by as much. In cells eight times as large, 20 forms with two electrons trapped beside one H were relaxed again too. Five of the nine whose filled level lay over r²SCAN's conduction edge or within 0.3 eV of it gave them to the band, but none of 11 deeper ones. With their electrons kept, their levels moved by 0.05 eV (root mean square; 3% of r²SCAN's gap). With the hydroxyl, 13 r²SCAN levels differed in VASP by 0.02 eV (2% of the gap), and 11 lay on average 0.57 eV over the RPA's, HSE06's 0.36 over, DD-PBE0's 0.04 under and HISS's 0.06 over (19, 12, 1 and 2% of G₀W₀'s gap). The correction for images puts its whole charge at the H, which by a model of two point charges lowers its level by about 0.02 eV.", "lab_check": "We found no measured thermodynamic level or formation energy of this defect in an amorphous film, so those and their trends with composition are unchecked. r²SCAN and HSE06 make H a shallow donor in crystalline ZnO, In₂O₃ and β-Ga₂O₃, as H or muonium is observed to be, while DD-PBE0 and HISS put its (+1/−1) level 0.3 eV under β-Ga₂O₃'s conduction edge. In dense amorphous InGaZnO₄ each method makes the lowest H⁺ stabler than the lowest H⁻ up to the conduction edge, in all eight cells, and in HSE06 no neutral atom was stable at any of 58 sites, as measured carriers and muons imply. A hydroxyl beside two trapped electrons, which was searched after that check, is stabler than the cell's lowest H⁺ at the edge in one of them in DD-PBE0 and HISS, and in none in r²SCAN or HSE06. With no bar set, H⁻'s filled level there (at the 50 or so sites where it stood out from the valence band) was on average 27% shallower in HSE06 than a measured state that grows with H but may be OH's, and 3 to 6% deeper in HISS and DD-PBE0. Five of hydrogen's harmonic wavenumbers in crystalline ZnO and In₂O₃ were 5.3% from measured ones in r²SCAN (root mean square, with the stretches' anharmonicity taken out), which just misses our bar of 5%. HSE06's gap of amorphous InGaZnO₄ is 21% under measured ones, and DD-PBE0's and HISS's are 8 to 9% over.", "cell": {"atoms": "In24 Ga24 Zn24 O96", "side_Å": 13.05, "film's_density_g/cm³": 5.75}, "site": "cell 2, site 146, an O that was chosen at random, apart from its cell's others", "cell's_gap_eV": {"r²SCAN": 1.41, "HSE06": 2.52, "DD-PBE0": 3.5, "HISS": 3.42, "HSE06, relaxed": 2.54}, "calculated_static_permittivity_in_the_correction": 12.3, "charges": [{"charge": "+1", "starting_structures": "54, of which 6 went to another place or bonding", "hydrogen_is": "a hydroxyl", "hydrogen": [{"nearest_O_Å": 1.027, "next_O_Å": 1.53, "between_those_O_Å": 2.52, "nearest_O's_metals": "Zn at 2.09 Å (4 O), In at 2.18 Å (5 O), In at 2.23 Å (5 O)", "Bader_charge_e": 0.63}], "from_the_chosen_site_Å": 3.24, "film's_change": {"furthest_move": "O by 0.44 Å"}, "atoms_within_3.5_Å_xyz": "H 0.00 0.00 0.00; O 0.27 0.33 0.93; O -0.07 -0.11 -1.52; In 2.29 0.77 0.09; In -1.24 1.77 1.53; O -2.14 -1.64 -0.52; Zn -0.06 -0.90 2.60; Zn -0.44 -2.73 0.06; Ga -1.66 -0.86 -2.13; O 2.48 -1.16 -0.78; Zn -0.55 1.57 -2.53; In 1.61 -0.56 -2.73; O 0.05 -2.62 1.88; O -1.95 -0.02 2.58; Zn -3.02 -0.85 1.11; O 1.83 2.77 0.42; O 2.32 1.59 -1.92; O 0.32 -3.04 -1.68; O -3.26 1.14 0.59", "H's_wavenumbers_cm⁻¹": [2564, 1252, 1059], "formation_energy_eV": {"r²SCAN": -1.0, "HSE06": -0.79, "DD-PBE0": -0.36, "HISS": -0.36, "HSE06, relaxed": -0.75}, "of_which_the_images'_correction_in_r²SCAN_eV": 0.13, "to_add_for_a_free_energy_eV": {"for its H, against 0.05 bar of H₂": {"100 °C": 0.42, "250 °C": 0.55}}}, {"charge": "0", "searched_without": "any start from the hydroxyl beside trapped electrons, which with one electron may be a form too, and the lowest", "starting_structures": "2, of which 1 gave electrons to the conduction band", "hydrogen_is": "H on metal", "hydrogen": [{"nearest_O_Å": 2.431, "its_metals": "Zn at 1.79 Å (4 O), In at 2.06 Å (4 O)", "Bader_charge_e": -0.21}], "from_the_chosen_site_Å": 2.53, "film's_change": {"furthest_move": "O by 0.68 Å", "move_over_0.5_Å": "1 O and 1 Zn", "bonds_broken": "1 In–O and 1 Zn–O", "bonds_made": "1 Ga–O and 1 Zn–O"}, "formation_energy_eV": {"r²SCAN": 2.03, "HSE06": 2.45, "DD-PBE0": 2.51, "HISS": 2.69}}, {"charge": "−1", "searched_as": "H⁻ on metal", "starting_structures": "45, of which 4 went to another place or bonding and 7 gave electrons to the conduction band", "hydrogen_is": "H on metal", "hydrogen": [{"nearest_O_Å": 2.496, "its_metals": "In at 1.76 Å (4 O), Zn at 2.10 Å (4 O)", "Bader_charge_e": -0.38}], "from_the_chosen_site_Å": 2.47, "film's_change": {"furthest_move": "O by 0.64 Å", "move_over_0.5_Å": "1 O, 1 Ga and 1 Zn", "bonds_broken": "2 In–O, 1 Ga–O and 1 Zn–O", "bonds_made": "1 Ga–O and 1 Zn–O"}, "atoms_within_3.5_Å_xyz": "H 0.00 0.00 0.00; In -1.02 -0.77 1.21; Zn 1.37 1.25 -0.97; O -0.56 2.21 -1.02; O 1.77 -0.40 -1.86; O 0.65 -2.33 1.07; O -2.18 1.08 1.33; In 2.06 -1.87 -0.47; O 1.98 1.99 0.64; O -1.26 -2.60 -0.99; Ga -1.72 2.52 0.37; Zn -1.53 1.40 -2.56", "H's_wavenumbers_cm⁻¹": [1645, 774, 376], "highest_filled_Kohn–Sham_level_with_over_8%_on_H,_where_near_or_over_the_valence_edge_eV": {"r²SCAN": -0.97, "HSE06": -1.92, "DD-PBE0": -2.86, "HISS": -2.69, "HSE06, relaxed": -2.01}, "formation_energy_eV": {"r²SCAN": 1.09, "HSE06": 0.91, "DD-PBE0": 0.49, "HISS": 0.53, "HSE06, relaxed": 0.85}, "of_which_the_images'_correction_in_r²SCAN_eV": 0.1, "to_add_for_a_free_energy_eV": {"for its H, against 0.05 bar of H₂": {"100 °C": 0.28}}}, {"charge": "−1", "searched_as": "a hydroxyl beside two trapped electrons", "starting_structures": "99, of which 43 gave electrons to the conduction band, 6 went to another place or bonding and 7 trapped their charge elsewhere in the film, but the structure given came from a search of the whole cell, whose runs are in that one's record", "hydrogen_is": "a hydroxyl", "hydrogen": [{"nearest_O_Å": 1.005, "next_O_Å": 1.62, "between_those_O_Å": 2.56, "nearest_O's_metals": "Zn at 2.04 Å (4 O), In at 2.15 Å (5 O), In at 2.28 Å (4 O)", "Bader_charge_e": 0.62}], "trapped_electrons": {"of_the_highest_filled_level": "In with 4 O has 32% (and gains 0.88 e), Zn with 4 O has 7% (and gains 0.10 e)", "closest_of_those_metals": "In–Zn at 2.99 Å, against 3.53 in the perfect film"}, "from_the_chosen_site_Å": 3.26, "film's_change": {"furthest_move": "O by 1.90 Å", "move_over_0.5_Å": "1 O", "bonds_broken": "1 In–O", "bonds_made": "1 In–O and 1 Ga–O"}, "atoms_within_3.5_Å_xyz": "H 0.00 0.00 0.00; O 0.30 0.37 0.88; O -0.13 -0.01 -1.61; In 2.22 0.89 0.06; In -1.28 1.99 1.12; Zn -0.20 -0.69 2.55; O -2.18 -1.57 -0.58; Zn -0.51 -2.71 0.06; O 2.43 -1.02 -0.88; Ga -1.71 -0.79 -2.18; O 0.01 -2.41 1.84; Zn -0.66 1.68 -2.54; O -2.03 0.17 2.43; In 1.55 -0.39 -2.79; Zn -3.10 -0.73 1.02; O 1.69 2.89 0.44; O 0.22 -2.94 -1.72; O 2.29 1.74 -1.92", "H's_wavenumbers_cm⁻¹": [2940, 1190, 952], "trapped_electrons'_Kohn–Sham_level_eV": {"r²SCAN": -0.07, "HSE06": -0.57, "DD-PBE0": -1.4, "HISS": -0.94, "HSE06, relaxed": -0.74}, "formation_energy_eV": {"r²SCAN": 0.03, "HSE06": -0.22, "DD-PBE0": -0.6, "HISS": -0.35, "HSE06, relaxed": -0.27}, "of_which_the_images'_correction_in_r²SCAN_eV": 0.08, "to_add_for_a_free_energy_eV": {"for its H, against 0.05 bar of H₂": {"100 °C": 0.43}}}], "level_(+1/−1)_from_the_conduction_edge_eV": {"r²SCAN": 0.52, "HSE06": 0.29, "DD-PBE0": -0.12, "HISS": 0.0, "HSE06, relaxed": 0.24}, "that_level_with_each_form_at_−1_eV": {"searched as H⁻ on metal": {"r²SCAN": 1.05, "HSE06": 0.85, "DD-PBE0": 0.43, "HISS": 0.45, "HSE06, relaxed": 0.8}, "searched as a hydroxyl beside two trapped electrons": {"r²SCAN": 0.52, "HSE06": 0.29, "DD-PBE0": -0.12, "HISS": 0.0, "HSE06, relaxed": 0.24}}, "stable_charge_at_the_conduction_edge,_before_any_hop": {"r²SCAN": "+1", "HSE06": "+1", "DD-PBE0": "−1", "HISS": "+1", "HSE06, relaxed": "+1"}, "those_methods_agree_on_it": false, "notes": ["At charge 0, in relaxed HSE06, the electrons lie in the conduction band, so there is no value.", "At charge 0, the program warns of gap_may_close in relaxed HSE06.", "At charge 0, relaxing in HSE06 led to another structure, with a move of 2.0 Å, so that has no value.", "In the first form at −1, the film doesn't go back once the defect is undone, but in r²SCAN stays 0.15 eV over where it began.", "In the second form at −1, in r²SCAN, the highest filled level lies over the conduction edge or within 0.3 eV of it, so in a larger cell the band may take its electrons.", "In the second form at −1, the film doesn't go back once the defect is undone, but in r²SCAN stays 0.91 eV over where it began."], "note_on_the_runs": "A run of rough relaxations has up to four, with the time of all and the steps of the longest.", "run_times": ["rough r²SCAN relaxations of a search, in our DFT code, 31 runs (168 to 169 atoms): 31 to 570 s each on 8 vCPUs (AMD EPYC).", "relaxations with a learned potential, and not DFT, 2 runs (169 atoms): 6 s each on one shared H100.", "r²SCAN relaxation and single point, in our DFT code, 8 runs (168 to 169 atoms): 167 to 484 s each on 8 vCPUs (AMD EPYC, Intel Xeon).", "single points in HSE06, DD-PBE0, HISS, with the search for lower states, in our DFT code, 4 runs (168 to 169 atoms): 39 to 168 s each on one H200.", "HSE06 relaxation and single point, in our DFT code, 4 runs (168 to 169 atoms): 22 to 74 s each on one H200.", "r²SCAN force constants by finite differences, in our DFT code, 3 runs (169 atoms): 240 to 733 s each on 8 vCPUs (AMD EPYC, Intel Xeon).", "the molecule H₂ in each method, in our DFT code (2 atoms): 52 s on one H200.", "rough r²SCAN relaxations of a search, in our DFT code, 27 runs (168 to 169 atoms): 87 to 2,566 s each on 4 vCPUs (AMD EPYC, Intel Xeon).", "single points in HSE06, DD-PBE0, HISS, with the search for lower states, in our DFT code (169 atoms): 47 s on one H100.", "HSE06 relaxation and single point, in our DFT code (169 atoms): 26 s on one H100.", "single points in r²SCAN, HSE06, DD-PBE0, HISS, with the search for lower states, in our DFT code (168 atoms): 123 s on one H200.", "single points in HSE06, with the search for lower states, in our DFT code (168 atoms): 35 s on one H200."]}